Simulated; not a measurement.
{"formula": "K4NaI5", "space_group": "R-3m", "property": "refractive index and optical absorption", "method": {"name": "r²SCAN with spin–orbit coupling, by independent particles, with the shift that would give HSE06's gap without the coupling, and without excitons, local fields or phonons", "program": "dft", "known_error": "In our tests it missed 15 measured gaps of compounds of Tl, Pb or Bi by 0.4 eV on average, mostly too low, and eight refractive indices were 4% too high."}, "notes": ["Each transition is smeared by 0.1 eV, which limits how well an onset is placed.", "The onsets rest on HSE06's gap, which is too narrow in such halides, and leave out excitons, which lower a real edge and so take back part of that error. In our tests on five, that gap lay from 1.5 eV under the measured edge of absorption to 0.3 above it.", "The remaining notes are on the crystal's structure and ground state.", "The gap of a halide in r²SCAN+rVV10 is typically 25 to 35% too narrow, by our tests.", "With spin–orbit coupling a gap in r²SCAN+rVV10 is usually too narrow, so it needn't be nearer the real one than the gap without."], "structure": {"cell": {"a": 4.851, "c": 60.073}, "sites": [["K", "6c", 0, 0, 0.2012], ["K", "6c", 0, 0, 0.3965], ["Na", "3a", 0, 0, 0], ["I", "3b", 0, 0, 0.5], ["I", "6c", 0, 0, 0.0977], ["I", "6c", 0, 0, 0.3047]], "relaxed_in": "r²SCAN+rVV10", "starting_structure": "a calculated one from the Alexandria database"}, "values": {"refractive_index_at_long_wavelengths": 1.75, "electronic_permittivity": 3.06, "refractive_index_at_589_nm": 1.79, "birefringence_at_long_wavelengths": 0.002, "birefringence_at_589_nm": 0.002, "abbe_number": 26, "onset_of_direct_absorption_at_1_per_μm_eV": 4.63, "onset_above_band_gap_eV": 0.02, "onset_of_direct_absorption_at_10_per_μm_eV": 5.69, "direct_absorption_at_589_nm_per_μm": 0, "efficiency_of_an_ideal_solar_cell_0.5_μm_thick_by_direct_absorption_percent": 0.0}, "ground_state": {"method": "r²SCAN+rVV10", "program": "dft", "energy_above_hull_meV_per_atom": 6, "magnetic_order": "none"}, "notes_on_the_results": {"notes": ["Every transition is moved up by 0.33 eV, which without the coupling would make the least direct gap 4.91 eV, as in HSE06. The coupling narrows r²SCAN's least direct gap by 0.31 eV, to 4.27 eV, which the shift makes 4.60 eV. It narrows r²SCAN's band gap by 0.31 eV, and the same change turns the 4.91 eV in HSE06 into 4.60 eV.", "The polarisations' onsets lie close together: their spread, from where one reaches 1 per μm to where all do, is 0.01 eV.", "Up to 12 eV, the mean ε₂, smoothed by 0.1 eV, has peaks of 5.7 at 6.9 eV and 5.3 at 8.6 eV.", "Without the coupling, by the same functional and shift, absorption would reach 1 per μm at 4.92 eV, which is 0.01 eV above its band gap of 4.91 eV; the index at 589 nm would be 1.79; the Abbe number would be 26.6; a film's efficiency would be 0.0%."]}, "run_times": {"this_property": ["r²SCAN single point, 2 runs (10 atoms): 10 s (25 k-points) and 12 s (121 k-points) on 4 vCPUs (Intel Xeon).", "r²SCAN single point with band energies, 2 runs (10 atoms, 25 k-points): 15 s (bands at 10 k-points) and 18 s (bands at 39 k-points) on 4 vCPUs (Intel Xeon).", "HSE06 single point with band energies (10 atoms, 16 k-points, bands at 3 k-points): 17 s on 16 vCPUs (Intel Xeon).", "r²SCAN+SOC single point with band energies (10 atoms, 25 k-points, with a search for the band edges over many further k-points): 20 s on 16 vCPUs (Intel Xeon).", "r²SCAN+SOC single point with independent-particle optics (10 atoms, 25 k-points, 1,600-point k-mesh for the optics, 266 bands): 7.6 min on 16 vCPUs (Intel Xeon).", "r²SCAN single point with independent-particle optics (10 atoms, 25 k-points, 1,600-point k-mesh for the optics, 133 bands): 19 s on 16 vCPUs (AMD EPYC).", "r²SCAN single point with independent-particle optics (10 atoms, 49 k-points, 133 bands, k·p interpolation between the k-points): 93 s on 4 vCPUs (Intel Xeon).", "Together these used 2.4 vCPU-hours."]}}